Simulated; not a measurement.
{"formula": "Al2SiO5", "space_group": "Pnma", "property": "self-trapping of a carrier as a small polaron", "of": {"carrier": "electron"}, "method": {"name": "r²SCAN supercell at one k-point, searched from several distortions in PBEsol, with the carrier's self-interaction avoided by taking its energy from an orbital of the distorted, neutral cell and its forces from a run with a twentieth of it", "program": "VASP 6.6.1, with our DFT code for the permittivities", "known_error": "In 34 cases in oxides and halides, of which only three were free holes, it agreed with measurement on whether a carrier traps itself."}, "notes": ["A starting distortion around a single atom was calculated for Al and Si, and for no other element.", "Only a few of the crystal's bonds and sites were distorted, so a trap elsewhere isn't ruled out.", "The remaining notes are on the crystal's structure and ground state.", "The gap in r²SCAN is typically 20 to 30% too narrow, by our tests."], "caution": "Some of these results are doubtful; see the notes after them.", "values": {"trapping_energy_eV": 0.0}, "structure": {"cell": {"a": 7.68, "b": 5.767, "c": 7.499}, "sites": [["Al", "4a", 0, 0, 0], ["Al", "4c", 0.1549, 0.25, 0.3575], ["Si", "4c", 0.3403, 0.25, 0.8464], ["O", "4c", 0.0017, 0.25, 0.5231], ["O", "4c", 0.0665, 0.25, 0.1431], ["O", "4c", 0.4091, 0.25, 0.6399], ["O", "8d", 0.2227, 0.0143, 0.8742]], "relaxed_in": "r²SCAN", "starting_structure": "a measured one from the Crystallography Open Database"}, "ground_state": {"method": "r²SCAN", "program": "our DFT code", "energy_above_hull_meV_per_atom": 0, "magnetic_order": "none"}, "notes_on_the_results": {"notes": ["The supercell has 64 atoms, and its images lie 9.5 Å apart. In that cell, at one mean-value k-point, away from Γ, VASP relaxed four starting distortions with PBEsol, in which none bound the electron, and then the likeliest of them with r²SCAN. In r²SCAN, at that k-point, the undistorted cell's lowest empty orbital is 68% on O, 22% on Al and 10% on Si, counting only what lies within spheres about the atoms, which would miss much of it if it is s-like.", "No self-trapped electron was found. From the likeliest starting structure it spread too far to count as localised in both functionals, even when the forces that it exerts on the atoms were artificially increased. So the trapping energy is given as 0. A large polaron, wider than the cell, isn't ruled out.", "Another form of this crystal is 5 meV per atom lower, so this one may be unstable to a distortion that this supercell can't hold."]}, "run_times": {"this_property": ["Our DFT code, r²SCAN single point (32 atoms, 36 k-points): 11 s on 4 vCPUs (AMD EPYC).", "Our DFT code, r²SCAN DFPT Γ-point phonons, permittivity and Born charges with their ground state (32 atoms, 36 k-points, further k-points of its own for the field's response): 47 s on 16 vCPUs (AMD EPYC).", "pydefect, finite-size charge corrections: 2 s on 4 vCPUs (Intel Xeon)."]}}